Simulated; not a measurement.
{"formula": "Bi3AlS6", "space_group": "Cmc2_1", "property": "refractive index and optical absorption", "method": {"name": "r²SCAN with spin–orbit coupling, by independent particles, with the shift that would give HSE06's gap without the coupling, and without excitons, local fields or phonons", "program": "dft", "known_error": "In our tests it missed 15 measured gaps of compounds of Tl, Pb or Bi by 0.4 eV on average, mostly too low, and eight refractive indices were 4% too high."}, "notes": ["Each transition is smeared by 0.1 eV, which limits how well an onset is placed.", "The remaining notes are on the crystal's structure and ground state.", "Without spin–orbit coupling, the gap in r²SCAN+rVV10 of a compound of Pb, Bi or Po can be far wider than the real one, as it is in PbTe and Bi₂Te₃.", "With spin–orbit coupling a gap in r²SCAN+rVV10 is usually too narrow, so it needn't be nearer the real one than the gap without."], "caution": "Some of these results are doubtful; see the notes after them.", "structure": {"cell": {"a": 10.965, "b": 13.591, "c": 6.534}, "sites": [["Bi", "4a", 0, 0.1032, 0], ["Bi", "8b", 0.1858, 0.396, 0.0675], ["Al", "4a", 0, 0.3018, 0.6145], ["S", "4a", 0, 0.2801, 0.2763], ["S", "4a", 0, 0.454, 0.7527], ["S", "8b", 0.1609, 0.027, 0.2866], ["S", "8b", 0.163, 0.2357, 0.7781]], "relaxed_in": "r²SCAN+rVV10", "starting_structure": "a calculated one from the Alexandria database"}, "values": {"refractive_index_at_long_wavelengths": 3.4, "electronic_permittivity": 11.5, "refractive_index_at_589_nm": 4.51, "refractive_index_at_589_nm_by_polarisation": {"along a": 4.56, "along b": 4.43, "along c": 4.53}, "birefringence_at_long_wavelengths": 0.079, "birefringence_at_589_nm": 0.127, "abbe_number": null, "onset_of_direct_absorption_at_1_per_μm_eV": 1.72, "onset_above_band_gap_eV": 0.08, "onset_of_direct_absorption_at_10_per_μm_eV": 2.03, "direct_absorption_at_589_nm_per_μm": 13, "efficiency_of_an_ideal_solar_cell_0.5_μm_thick_by_direct_absorption_percent": 26.9}, "ground_state": {"method": "r²SCAN+rVV10", "program": "dft", "energy_above_hull_meV_per_atom": 36, "magnetic_order": "none"}, "notes_on_the_results": {"notes": ["Every transition is moved up by 0.37 eV, which without the coupling would make the least direct gap 2.36 eV, as in HSE06. The coupling narrows r²SCAN's least direct gap by 0.64 eV, to 1.35 eV, which the shift makes 1.72 eV. It narrows r²SCAN's band gap by 0.58 eV, and the same change turns the 2.23 eV in HSE06 into 1.64 eV.", "Up to 9 eV, the mean ε₂, smoothed, has a peak of 15 at 2.8 eV.", "Light of 589 nm lies above the direct gap, so the index there is the real part of a complex one, which we haven't tested and which can change fast with the wavelength. The mean index rises by 0.0436 from 656 to 486 nm, for an Abbe number of 80.5, which doesn't count, since the crystal absorbs at or near those wavelengths.", "Sunlight (AM1.5G) offers 24.4 mA/cm² above the band gap of 1.64 eV, of which a film 500 nm thick on a mirror, with no reflection at its front, absorbs 21.8 by direct transitions. With only the radiative loss of a perfect absorber with that gap, a film's efficiency would be 26.9%.", "Without the coupling, by the same functional and shift, absorption would reach 1 per μm at 2.40 eV, which is 0.17 eV above its band gap of 2.23 eV; the index at 589 nm would be 3.73; a film's efficiency would be 13.3%.", "HSE06's own gap with the coupling is 1.54 eV, where this spectrum takes 1.64."]}, "run_times": {"this_property": ["r²SCAN single point, 2 runs (20 atoms): 18 s (24 k-points) and 38 s (90 k-points) on 4 vCPUs (AMD EPYC).", "r²SCAN single point with band energies, 2 runs (20 atoms, 24 k-points): 17 s (bands at 42 k-points) and 21 s (bands at 50 k-points) on 16 vCPUs (AMD EPYC).", "r²SCAN single point with band energies (20 atoms, 24 k-points, bands at 7 k-points): 20 s on 4 vCPUs (AMD EPYC).", "HSE06 single point with band energies (20 atoms, 36 k-points, bands at 9 k-points): 55 s on 32 vCPUs (AMD EPYC).", "r²SCAN+SOC single point with band energies (20 atoms, 24 k-points, with a search for the band edges over many further k-points): 20 s on 16 vCPUs (AMD EPYC).", "r²SCAN+SOC single point with independent-particle optics (20 atoms, 36 k-points, 972-point k-mesh for the optics, 178 empty bands): 46 min on 32 vCPUs (AMD EPYC).", "r²SCAN single point with independent-particle optics (20 atoms, 36 k-points, 972-point k-mesh for the optics, 89 empty bands): 5.4 min on 16 vCPUs (AMD EPYC).", "r²SCAN single point with independent-particle optics (20 atoms, 48 k-points, 89 empty bands): 13 min on 4 vCPUs (AMD EPYC).", "Together these used 27 vCPU-hours."]}}